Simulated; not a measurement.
{"formula": "Ba2Ta2S7", "space_group": "C2/m", "property": "electric field gradients and quadrupole couplings", "method": {"name": "r²SCAN+rVV10", "program": "dft", "known_error": "In our tests on 74 crystals, 83 quadrupole couplings of various elements lay typically 10% from the measured ones, and within 25% four times in five, though small ones can be far off."}, "notes": ["The gradients are for atoms at rest. Vzz is the tensor's principal value of largest size. A coupling is the size of eQVzz/h, for the isotope's tabulated quadrupole moment Q (Stone, IAEA, INDC(NDS)-0833, 2021). A site's number counts its element's sites in the structure's order.", "Spin–orbit coupling is left out, which can move the gradients at and beside Ta. In our tests it moved some heavy elements' by next to nothing, and Bi's in Bi₂Se₃ by over half.", "The remaining notes are on the crystal's structure and ground state.", "The gap in r²SCAN+rVV10 is typically 20 to 30% too narrow, by our tests."], "caution": "Some of these results are doubtful; see the notes after them.", "values": {"sites": {"Ba": {"Vzz_1e21_V_per_m2": -9.16, "asymmetry": 0.21, "isotope": "137Ba", "quadrupole_coupling_size_MHz": 52.3, "highest_NQR_line_MHz": 26.3}, "Ta": {"Vzz_1e21_V_per_m2": 12.4, "asymmetry": 0.46, "isotope": "181Ta", "quadrupole_coupling_size_MHz": 952, "highest_NQR_line_MHz": 200}, "S1": {"Vzz_1e21_V_per_m2": 2.9, "asymmetry": 0.13, "Vzz_axis": "towards a neighbouring Ta", "isotope": "33S", "quadrupole_coupling_size_MHz": 4.87, "highest_NQR_line_MHz": 2.44}, "S2": {"Vzz_1e21_V_per_m2": 2.11, "asymmetry": 0.08, "Vzz_axis": "at 69° to its shortest bond (to Ta)", "isotope": "33S", "quadrupole_coupling_size_MHz": 3.54, "highest_NQR_line_MHz": 1.77}, "S3": {"Vzz_1e21_V_per_m2": 1.96, "asymmetry": 0.8, "Vzz_axis": "at 75° to its shortest bond (to Ta)", "isotope": "33S", "quadrupole_coupling_size_MHz": 3.29, "highest_NQR_line_MHz": 1.82}}}, "structure": {"cell": {"a": 9.926, "b": 11.473, "c": 6.302, "beta": 100}, "sites": [["Ba", "4g", 0, 0.2756, 0], ["Ta", "4i", 0.2277, 0, 0.4418], ["S", "2c", 0, 0, 0.5], ["S", "4i", 0.3703, 0, 0.7576], ["S", "8j", 0.2348, 0.3398, 0.7443]], "relaxed_in": "r²SCAN+rVV10", "starting_structure": "a calculated one from the Alexandria database"}, "ground_state": {"method": "r²SCAN+rVV10", "program": "dft", "energy_above_hull_meV_per_atom": 178, "magnetic_order": "none"}, "notes_on_the_results": {"notes": ["By Löwdin's projections, S1's p orbital along the axis of Vzz holds 1.47 electrons, and the two across it 1.65 each on average; S2's p orbital along the axis of Vzz holds 1.54 electrons, and the two across it 1.55 each on average; S3's p orbital along the axis of Vzz holds 1.54 electrons, and the two across it 1.56 each on average. These counts move charge from anions to cations, so they compare only between sites with like neighbours, and to about 0.03 electron. In our tests an imbalance of under 0.2 electron followed the gradient poorly.", "Where the asymmetry is near 1, Vzz's sign and axis say little."]}, "run_times": {"this_property": ["r²SCAN+rVV10 single point with electric field gradients (11 atoms, 120 k-points): 10 s on 16 vCPUs (AMD EPYC).", "r²SCAN+rVV10 single point (11 atoms, 120 k-points): 11 s on 16 vCPUs (AMD EPYC).", "Together these used 5.6 vCPU-minutes."]}}